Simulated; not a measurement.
{"formula": "RbTlSnCl4", "space_group": "I4mm", "property": "effective masses", "method": {"name": "r²SCAN+rVV10 without spin–orbit coupling or phonons, as the bare bands' conductivity masses, averaged over each edge's carriers at 300 K", "program": "The DFT code and BoltzTraP2 26.3.1", "known_error": "Without spin–orbit coupling, masses in compounds of Tl, Pb, Bi, Po or At can be far off, and in our tests on two lead chalcogenides were about four times the measured ones or more."}, "notes": ["A carrier's mass is the harmonic mean over directions.", "The distance to the next band is the least at one k-point, among the states within 0.1 eV of the edge.", "Spin–orbit coupling on its heavy atoms can change the masses markedly.", "Values are capped at 50 mₑ. A heavier mass is only rough, and the interpolation's noise can make it far too light.", "Coordinates of k are in the reciprocal axes of the conventional cell.", "The remaining notes are on the crystal's structure and ground state.", "Without spin–orbit coupling, the gap in r²SCAN+rVV10 of a halide of Tl or Pb is typically about 10% too narrow.", "With spin–orbit coupling a gap in r²SCAN+rVV10 is usually too narrow, so it needn't be nearer the real one than the gap without."], "structure": {"cell": {"a": 5.461, "c": 16.071}, "sites": [["Rb", "2a", 0, 0, 0], ["Tl", "2a", 0, 0, 0.276], ["Sn", "2a", 0, 0, 0.6376], ["Cl", "2a", 0, 0, 0.4544], ["Cl", "2a", 0, 0, 0.803], ["Cl", "4b", 0, 0.5, 0.1362]], "relaxed_in": "r²SCAN+rVV10", "starting_structure": "a calculated one from the Alexandria database"}, "values": {"electron_mass_mₑ": 0.35, "electron_masses_by_direction_mₑ": {"in the ab plane": 0.23, "along c": "over 50"}, "electron_density_of_states_mass_mₑ": 2.1, "effective_density_of_conduction_states_at_300_K_per_cm3": 7.9e+19, "conduction_bottom_at": "zone-boundary point k = (0.5, 0.5, 0)", "distance_to_the_next_conduction_band_eV": 0.0, "hole_mass_mₑ": 0.21, "hole_masses_by_direction_mₑ": {"in the ab plane": 0.14, "along c": "over 50"}, "hole_density_of_states_mass_mₑ": 0.77, "effective_density_of_valence_states_at_300_K_per_cm3": 1.7e+19, "valence_top_at": "zone-boundary point k = (0.5, 0.5, 0.5)", "distance_to_the_next_valence_band_eV": 2.88}, "ground_state": {"method": "r²SCAN+rVV10", "program": "dft", "energy_above_hull_meV_per_atom": 91, "magnetic_order": "none"}, "notes_on_the_results": {"notes": ["The conduction band comes within 0.02 eV of its bottom at the zone-boundary point k = (0.5, 0.5, 0.5) too.", "Electrons, whose edge lies at the zone-boundary point k = (0.5, 0.5, 0): 0.23 mₑ in the ab plane and over 93 along c, with a harmonic mean of 0.35. Their band comes within 0.02 eV of that edge at the zone-boundary point k = (0.5, 0.5, 0.5), where the gap counts as direct. Their density-of-states mass, with all bands and valleys, is 2.15 mₑ. At the edge's own wavevector, the next band lies 0.01 eV higher. Among the states within 0.1 eV of the edge, that vertical distance falls to zero.", "Holes, whose edge lies at the zone-boundary point k = (0.5, 0.5, 0.5): 0.14 mₑ in the ab plane and 540 along c, with a harmonic mean of 0.21. Their density-of-states mass, with all bands and valleys, is 0.77 mₑ. At the edge's own wavevector, the next band lies 3.06 eV lower. Among the states within 0.1 eV of the edge, that vertical distance falls to about 2.88 eV."]}, "run_times": {"this_property": ["r²SCAN+rVV10 single point with band energies, 2 runs (7 atoms, 36 k-points): 6 s (bands at 1 k-point) and 11 s (bands at 30 k-points) on 4 vCPUs (Intel Xeon).", "r²SCAN+rVV10 single point with band energies, 5 runs (7 atoms, 36 k-points): from 7 s (bands at 261 k-points) to 14 s (bands at 103 k-points) on 16 vCPUs, summing to 54 s.", "BoltzTraP2, band interpolation and Boltzmann transport (7 atoms, 3 bands, 600 irreducible k-points): 12 s on 4 vCPUs (Intel Xeon).", "Together these used 16 vCPU-minutes."]}}